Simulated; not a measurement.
{"title": "an adsorbed ReF₃ taking F from the terrace, and leaving as ReF₄, on Re(0001) with 1 F on the cell's terrace", "sort": "a metal adatom's uptake of a ligand, and its desorption", "process": "chemical etching, by neutral molecules or atoms in a vacuum, with no ions, light or solvent", "equation": "*ReF₃ + *F → ReF₄(g)", "notation": "A star marks an atom or group that is bound to the metal, and (g) one molecule in the gas. The adatom is written with every ligand that touches it, whether or not that also touches the terrace.", "surface": "Re(0001), with one Re adatom as *ReF₃, and 1 further F on the terrace in each cell (1.0 per nm²). A learned potential relaxed 240 arrangements, and DFT 3 of the lowest that have just those ligands on the adatom, a further F near it and a whole terrace. The lowest that kept those ligands and the terrace in DFT began the search for paths. But the energies count from a form that r²SCAN+rVV10 puts about 0.14 eV lower. It came from a later check, which compared the minima that DFT had already met with any new ones that a learned potential proposed and DFT relaxed, with the further F at any distance. Another may be lower still.", "series": [{"series": "A metal's adatom takes a ligand from the terrace and desorbs (the element that it takes: F; the atoms of that element that it already has: 3; its other ligands, which are O atoms: 0; the atoms of that element on the cell's terrace: 1)", "what_changes": "the metal and its face", "here": "Re on Re(0001)"}, {"series": "A metal's adatom takes a ligand from the terrace and desorbs (the metal and its face: Re on Re(0001); the atoms of that element that it already has: 3; its other ligands, which are O atoms: 0; the atoms of that element on the cell's terrace: 1)", "what_changes": "the element that it takes", "here": "F"}, {"series": "A metal's adatom takes a ligand from the terrace and desorbs (the metal and its face: Re on Re(0001); the element that it takes: F; its other ligands, which are O atoms: 0; the atoms of that element on the cell's terrace: 1)", "what_changes": "the atoms of that element that it already has", "here": 3}, {"series": "A metal's adatom takes a ligand from the terrace and desorbs (the metal and its face: Re on Re(0001); the element that it takes: F; the atoms of that element that it already has: 3; its other ligands, which are O atoms: 0)", "what_changes": "the atoms of that element on the cell's terrace", "here": 1}], "method": {"slab": "The slab was cut from the bulk crystal, with 4 atomic layers. The lowest 2 are held at the bulk's places. For this record DFT relaxed all but the 32 held atoms of the slab's 69 (Re₆₅F₄), in a periodic cell of 11.01 by 11.01 Å at 120° (1.05 nm²) that is 22.5 Å high.", "dft": "Plane-wave PAW DFT, with a cutoff of 570 eV (around which the plane waves fade out), a 3×3 mesh of k-points centred on Γ, Gaussian smearing of 0.2 eV and a dipole correction. Each gas is one molecule in a box, at the same cutoff. Structures were converged on r²SCAN+rVV10's own forces, to 0.03 eV/Å unless a doubt says otherwise, by our optimiser, in which a learned potential only chooses the next point. Each energy is then a single point with a search for lower electronic states, magnetic ones included. The values in rev-vdW-DF2 and RPBE are such single points on r²SCAN+rVV10's structures, and not those methods' own minima or saddles. RPBE has no dispersion term, so can put a state that dispersion binds, as it does a large adsorbed molecule, far too high.", "search": "Paths were searched with the potential PET-MAD (PET-MAD-S 1.6, learned from r²SCAN without spin), with D3(BJ) added. From 2 choices of reacting atoms it relaxed 95 poses with the bonds half made, tried to climb from 5 of them to saddles, and drove the bonds from 10 other starts, and found 8 paths, repeats included. The choices were of these sorts: with F pulled along the terrace; with F pulled off the terrace. 2 of the lowest paths were then tried in DFT. The record gives the lowest, preferring those without side reactions. Each saddle has a negative curvature in DFT, and was followed down on both sides. A lower path, or another reaction altogether, may exist. Beside those counts, a second search from 23 new starts, with another learned potential, offered DFT one further path. A further search with the first potential set a terrace's F down all around the group, and pulled it in from 4 places where it came to rest. That gave no path, or none that looked clearly better, for DFT to follow. The path leaves out a move of over 1 Å on the terrace. So a learned potential tried 268 hops, turns and uptakes, in search of a whole route, with any minima that the terrace's symmetry or an exchange of like atoms relates taken as one. DFT sized 2 routes, by a few steps of relaxation at new minima, and across the proposed modes of new saddles.", "zero_point_terms": "They are harmonic, from the vibrations of 10 atoms at and around the reacting bonds, with all the others held.", "warnings": "The optimiser's points go through the program's interface for dynamics, which can warn of a trajectory's energy whenever the search jumps to an unrelated structure. A real change of electronic state at a given structure shows against its single point, and is then listed as a doubt."}, "known_errors": ["This sort of step hasn't been checked against measurements. In a related check of 14 measured bonds of H, O, Cl and I atoms to metals, r²SCAN+rVV10 overbound by a mean 12% (28% in the four with a halogen), where RPBE erred by 5%.", "In 25 such steps whose site and path were searched again, from other seeds and harder, the barrier moved by a mean 0.09 eV (16%). It fell by 0.1 to 0.2 eV in four, and rose by 0.1 to 0.5 eV in six. ", "Energies are electronic ones, extrapolated to no smearing, with no zero-point, thermal or entropy terms and no spin–orbit coupling. They hold for this slab and coverage, and the slab's size wasn't varied for this case.", "The adatom stands for one that a step edge, an ion or earlier etching has supplied, and the cost of making it isn't included. Real metals often etch through a thicker reacted layer, or as dimers and trimers, which weren't calculated."], "doubts": ["The leaving molecule has an open shell, for which semilocal DFT without spin–orbit coupling is less sure. That bears only on the energies to the gas."], "reacting_bonds": {"mechanism_searched": "The adatom binds one more F, which may also stay bound to the terrace. The path ends at the adsorbed ReF₄, if that has a minimum, and the desorption is then given only as an energy.", "bonds_to_form": ["Re65–F69"], "bonds_free_to_break_or_stay": ["Re49–F69", "Re64–F69", "Re52–F69"]}, "outcome": "One saddle was found on the path. The step's largest rise is from the surface before the step to the products apart. The barrier counts from before a move of 2.8 Å to the path's start, whose own saddle wasn't located. At the path's end the new ligand is on 1 terrace atom.", "values": [{"quantity": "barrier", "definition": "The energy of the saddle less that of the surface before the step. The path itself starts 0.17 eV above the latter, and no saddle between those two was converged.", "eV": {"r²SCAN+rVV10": 1.04, "rev-vdW-DF2": 0.89, "RPBE": 0.85}, "agreement": "The slab's 2 methods with dispersion span 0.15 eV, or 14% of r²SCAN+rVV10's value.", "zero_point_term_to_add_eV": {"r²SCAN+rVV10": -0.02}}, {"quantity": "reverse barrier", "definition": "The energy of the saddle less that of the path's end.", "eV": {"r²SCAN+rVV10": 0.38, "rev-vdW-DF2": 0.27, "RPBE": 0.33}, "agreement": "The slab's 2 methods with dispersion span 0.11 eV, or 29% of r²SCAN+rVV10's value.", "zero_point_term_to_add_eV": {"r²SCAN+rVV10": -0.02}}, {"quantity": "largest rise", "definition": "Each method's own largest rise from one state to a later one, between the reactants and the products, among the states that it calculated. In r²SCAN+rVV10 it's from the surface before the step to the products apart.", "eV": {"r²SCAN+rVV10": 4.72, "rev-vdW-DF2": 4.37, "RPBE": 2.86}, "agreement": "The slab's 2 methods with dispersion span 0.35 eV, or 7% of r²SCAN+rVV10's value.", "zero_point_term_to_add_eV": {"r²SCAN+rVV10": -0.02}}, {"quantity": "reaction energy", "definition": "The energy of the products apart less that of the surface before the step. It's negative where the step releases energy. The surface after was relaxed from this path's end, and may not be in its lowest form.", "eV": {"r²SCAN+rVV10": 4.72, "rev-vdW-DF2": 4.37, "RPBE": 2.86}, "agreement": "The slab's 2 methods with dispersion agree on the sign, and span 0.35 eV, or 7% of r²SCAN+rVV10's value. RPBE, without dispersion, has the same sign as r²SCAN+rVV10.", "zero_point_term_to_add_eV": {"r²SCAN+rVV10": -0.02}}, {"quantity": "reaction energy before anything leaves", "definition": "The energy of the path's end less that of the surface before the step. The path's end may not be the adsorbed product's lowest form.", "eV": {"r²SCAN+rVV10": 0.66, "rev-vdW-DF2": 0.62, "RPBE": 0.51}, "agreement": "The slab's 2 methods with dispersion agree on the sign, and span 0.04 eV, or 6% of r²SCAN+rVV10's value. RPBE, without dispersion, has the same sign as r²SCAN+rVV10.", "zero_point_term_to_add_eV": {"r²SCAN+rVV10": 0.0}}, {"quantity": "desorption energy of what leaves", "definition": "The energy of the products apart less that of the path's end. It includes the surface's relaxation afterwards, and no barrier to it was searched for. The path's end may not be the adsorbed product's lowest form.", "eV": {"r²SCAN+rVV10": 4.07, "rev-vdW-DF2": 3.75, "RPBE": 2.34}, "agreement": "The slab's 2 methods with dispersion agree on the sign, and span 0.32 eV, or 8% of r²SCAN+rVV10's value. RPBE, without dispersion, has the same sign as r²SCAN+rVV10.", "zero_point_term_to_add_eV": {"r²SCAN+rVV10": -0.02}}, {"quantity": "reaction energy to the lowest adsorbed product found", "definition": "The energy of the lowest adsorbed product of a separate search, to which no path was calculated, less that of the surface before the step. In it the adatom is on 3 terrace atoms, and has F at 1.87 Å (clear of the terrace), F at 1.87 Å (clear of the terrace), F at 1.99 Å (on 1 terrace atom) and F at 1.99 Å (on 1 terrace atom).", "eV": {"r²SCAN+rVV10": 0.58, "rev-vdW-DF2": 0.51, "RPBE": 0.3}, "agreement": "The slab's 2 methods with dispersion agree on the sign, and span 0.07 eV, or 12% of r²SCAN+rVV10's value. RPBE, without dispersion, has the same sign as r²SCAN+rVV10."}, {"quantity": "desorption energy from the lowest adsorbed product found", "definition": "The energy of the products apart less that of this adsorbed product. No barrier to it was searched for.", "eV": {"r²SCAN+rVV10": 4.14, "rev-vdW-DF2": 3.86, "RPBE": 2.55}, "agreement": "The slab's 2 methods with dispersion agree on the sign, and span 0.28 eV, or 7% of r²SCAN+rVV10's value. RPBE, without dispersion, has the same sign as r²SCAN+rVV10."}], "rate_constants": {"about": "log₁₀ of rates in s⁻¹ over one saddle at one site, by harmonic transition-state theory. Each takes its method's energies, and r²SCAN+rVV10's quantum vibrations of the atoms that the zero-point terms cover, with those under 50 cm⁻¹ raised to that. The spread is that of the methods with dispersion. It isn't the whole error, since tunnelling, other paths, anharmonic motion and the other atoms' entropy are left out. None is given where a barrier is too low for the theory, or from a molecule that the method binds by under 3kT. They haven't been checked against measurements, and aren't rates of growth or etching.", "tables": [{"of": "From the surface before the step over the saddle. The products lie above this saddle, so the whole step can be far slower.", "rates": [{"celsius": 25, "log10_per_second": {"r²SCAN+rVV10": -4.2, "rev-vdW-DF2": -1.7, "RPBE": -1.0}, "spread_in_decades": 2.5}, {"celsius": 250, "log10_per_second": {"r²SCAN+rVV10": 3.3, "rev-vdW-DF2": 4.8, "RPBE": 5.2}, "spread_in_decades": 1.5}, {"celsius": 600, "log10_per_second": {"r²SCAN+rVV10": 7.3, "rev-vdW-DF2": 8.2, "RPBE": 8.4}, "spread_in_decades": 0.9}]}, {"of": "Backwards from the path's end over the saddle.", "rates": [{"celsius": 25, "log10_per_second": {"r²SCAN+rVV10": 6.4, "rev-vdW-DF2": 8.2, "RPBE": 7.2}, "spread_in_decades": 1.8}, {"celsius": 250, "log10_per_second": {"r²SCAN+rVV10": 9.1, "rev-vdW-DF2": 10.2, "RPBE": 9.6}, "spread_in_decades": 1.1}, {"celsius": 600, "log10_per_second": {"r²SCAN+rVV10": 10.6, "rev-vdW-DF2": 11.2, "RPBE": 10.8}, "spread_in_decades": 0.6}]}]}, "states": {"about": "All of these are r²SCAN+rVV10's, unless a key names another method. An atom's number is its place in the cell, and a bonded neighbour is any atom within about 1.3 times the sum of the covalent radii, which at a saddle can be a mere contact. Energies count from the surface before the step, with any arriving gas far away. An imaginary wavenumber is from DFT's curvature along a direction that the optimiser's model gave, so its size is a lower limit. Atoms' moments are Hirshfeld's. Where a molecule has no bound empty level, its LUMO is a state of its box. A d band's centre is taken from 10 eV below the Fermi level to 5 eV above. The dipole is the whole cell's, and is positive where its positive end is on top.", "in_order": [{"state": "the surface before the step", "is": "a minimum", "energy_eV": 0.0, "lengths_Å": {"Re65–F69": 5.55, "Re49–F69": 3.54, "Re64–F69": 2.21, "Re52–F69": 4.46}, "bonded_neighbours_Å": {"Re49": "9 Re at 2.60 to 2.78", "Re52": "9 Re at 2.61 to 2.77", "Re64": "F69 2.21, 9 Re at 2.61 to 2.85", "Re65": "F66 1.89, F67 1.99, F68 2.00, Re58 2.41, Re54 2.41, Re59 3.01, Re53 3.01", "F69": "Re60 2.21, Re64 2.21, Re61 2.22"}, "bader_charges_e": {"Re49": -0.02, "Re52": -0.04, "Re64": 0.13, "Re65": 1.16, "F69": -0.69}, "work_function_eV": 5.83, "d_band_centres_from_the_fermi_level_eV": {"Re49": -0.74, "Re52": -0.7, "Re64": -0.76, "Re65": -0.82}, "dipole_e_Å": -0.31}, {"state": "the path's start", "is": "a minimum", "energy_eV": 0.17, "lengths_Å": {"Re65–F69": 4.48, "Re49–F69": 2.23, "Re64–F69": 3.51, "Re52–F69": 4.5}, "other_bonds_since_the_reactants": "Re50–F69, Re55–Re65, Re55–F67 and Re58–F68 formed, and Re53–Re65, Re53–F68, Re58–Re65, Re59–F67 and Re60–F69 parted"}, {"state": "the saddle", "is": "a saddle", "energy_eV": 1.04, "lengths_Å": {"Re65–F69": 2.26, "Re49–F69": 3.02, "Re64–F69": 5.22, "Re52–F69": 4.86}, "angles_deg": {"Re49–F69–Re65": 128, "Re64–F69–Re65": 149, "Re52–F69–Re65": 126}, "imaginary_wavenumber_per_cm": 80, "bonded_neighbours_Å": {"Re49": "9 Re at 2.59 to 2.82", "Re52": "9 Re at 2.62 to 2.76", "Re64": "9 Re at 2.62 to 2.78", "Re65": "F66 1.89, F67 2.00, F68 2.00, F69 2.26, Re59 2.35, Re54 2.51, Re55 3.00, Re58 3.05", "F69": "Re54 2.13, Re65 2.26"}, "bader_charges_e": {"Re49": -0.01, "Re52": -0.07, "Re64": -0.06, "Re65": 1.43, "F69": -0.68}, "moments_muB": {"cell": 0.58, "Re49": 0.0, "Re52": 0.0, "Re64": -0.01, "Re65": 0.57, "F69": 0.03}, "work_function_eV": 5.96, "dipole_e_Å": -0.38, "other_bonds_since_the_reactants": "Re54–F69, Re55–Re65, Re55–F67 and Re58–F68 formed, and Re53–Re65, Re53–F68, Re58–Re65, Re59–F67, Re60–F69 and Re61–F69 parted"}, {"state": "the path's end", "is": "a minimum", "energy_eV": 0.66, "lengths_Å": {"Re65–F69": 1.98, "Re49–F69": 3.37, "Re64–F69": 5.7, "Re52–F69": 5.06}, "bonded_neighbours_Å": {"Re49": "9 Re at 2.59 to 2.79", "Re52": "9 Re at 2.63 to 2.76", "Re64": "9 Re at 2.62 to 2.76", "Re65": "F66 1.86, F67 1.97, F68 1.97, F69 1.98, Re59 2.38, Re54 2.84, Re55 3.19, Re58 3.21", "F69": "Re65 1.98, Re54 2.15"}, "bader_charges_e": {"Re49": -0.04, "Re52": -0.08, "Re64": -0.06, "Re65": 1.65, "F69": -0.66}, "moments_muB": {"cell": 1.16, "Re49": 0.0, "Re52": 0.01, "Re64": 0.01, "Re65": 0.9, "F69": 0.04}, "work_function_eV": 5.42, "dipole_e_Å": -0.07, "other_bonds_since_the_reactants": "Re54–F69, Re55–Re65, Re55–F67 and Re58–F68 formed, and Re53–Re65, Re53–F68, Re58–Re65, Re59–F67, Re60–F69 and Re61–F69 parted"}, {"state": "the surface after the step", "is": "a minimum", "bonded_neighbours_Å": {"Re49": "9 Re at 2.63 to 2.75", "Re52": "9 Re at 2.63 to 2.75", "Re64": "9 Re at 2.63 to 2.75"}, "bader_charges_e": {"Re49": -0.08, "Re52": -0.08, "Re64": -0.08}, "work_function_eV": 5.12, "dipole_e_Å": 0.11}, {"state": "the leaving gas", "is": "a molecule of ReF₄", "lengths_Å": {"Re65–F69": 1.85}, "bonded_neighbours_Å": {"Re65": "F69 1.85, F68 1.85, F67 1.85, F66 1.85", "F69": "Re65 1.85"}, "bader_charges_e": {"Re65": 2.41, "F69": -0.6}, "moments_muB": {"molecule": 3.0, "Re65": 2.56, "F66": 0.11, "F67": 0.11, "F68": 0.11}, "homo_lumo_gap_eV": {"r²SCAN+rVV10": 1.59}}]}, "structures": {"about": "Positions in Å of the reacting groups and the atoms that hold them, with the vacuum along +z. The minima and saddles are r²SCAN+rVV10's. The slab is periodic in its plane, so two bonded atoms may be printed a cell apart.", "the path's start": "Re49 1.40 0.75 12.63; Re50 -0.03 3.23 12.61; Re52 8.27 7.94 12.60; Re54 2.70 3.06 12.69; Re55 1.38 5.54 12.69; Re58 5.48 3.17 12.69; Re59 4.19 5.69 12.70; Re61 -1.45 0.76 12.65; Re64 5.52 7.95 12.60; Re65 3.42 4.38 14.57; F66 3.48 4.38 16.46; F67 1.71 5.34 14.88; F68 5.13 3.38 14.84; F69 -0.05 1.58 14.11", "the saddle": "Re49 1.36 0.74 12.59; Re50 -0.05 3.18 12.59; Re52 8.28 7.92 12.61; Re54 2.64 3.02 12.71; Re55 1.38 5.56 12.70; Re58 5.46 3.19 12.67; Re59 4.20 5.71 12.69; Re61 -1.39 0.80 12.62; Re64 5.52 7.97 12.60; Re65 3.47 4.50 14.57; F66 3.73 4.82 16.41; F67 1.72 5.41 14.85; F68 5.14 3.42 14.82; F69 2.12 2.70 14.75", "the path's end": "Re49 1.36 0.76 12.58; Re50 -0.03 3.17 12.59; Re52 8.26 7.93 12.61; Re54 2.69 3.09 12.62; Re55 1.38 5.57 12.69; Re58 5.52 3.17 12.69; Re59 4.18 5.63 12.67; Re61 -1.38 0.80 12.61; Re64 5.50 7.95 12.60; Re65 3.62 4.69 14.78; F66 4.34 5.92 15.97; F67 1.83 5.49 15.01; F68 5.21 3.55 15.00; F69 2.62 2.98 14.77"}, "run_times": ["search for an adatom's site with the learned potential PET-MAD and D3(BJ), 2 runs (69 atoms): 558 to 709 s each on 16 vCPUs (AMD EPYC, Intel Xeon).", "r²SCAN+rVV10 relaxation, with the learned potential PET-MAD choosing the steps, 12 runs (64 to 69 atoms): 306 to 1,918 s each on 16 vCPUs (AMD EPYC, AMD EPYC 9755, AMD EPYC 9R45, Intel Xeon, Intel Xeon 6975P-C).", "r²SCAN+rVV10 single point, with a search for lower electronic states, 15 runs (64 to 69 atoms): 505 to 3,029 s each on 16 vCPUs (AMD EPYC, AMD EPYC 9755, Intel Xeon, Intel Xeon 6975P-C, Intel Xeon Platinum 8488C).", "r²SCAN+rVV10 relaxations of a molecule in the DFT code, from several shapes and spins (5 atoms): 2,884 s on 8 vCPUs (Intel Xeon).", "search for the step's paths with the learned potential PET-MAD and D3(BJ) (69 atoms): 2,261 s on 16 vCPUs (AMD EPYC).", "starts for a second search with the learned potential PET-MAD and D3(BJ) (69 atoms): 378 s on 8 vCPUs (AMD EPYC).", "searches for saddles and their ends with a learned potential, and not DFT, 6 runs (69 atoms): 8 to 173 s each on one shared H100.", "single points on a second search's paths with the learned potential PET-MAD and D3(BJ) (69 atoms): 37 s on 4 vCPUs (AMD EPYC).", "r²SCAN+rVV10 search for saddles and their ends in the DFT code, with the learned potential PET-MAD choosing the steps (69 atoms): 3,956 s on 16 vCPUs (AMD EPYC).", "r²SCAN+rVV10 relaxation of a molecule in the DFT code, with the learned potential PET-MAD choosing the steps, 2 runs (5 atoms): 247 to 286 s each on 8 vCPUs (Intel Xeon).", "r²SCAN+rVV10 single point of a molecule in the DFT code, with a search for lower electronic states, 2 runs (5 atoms): 157 to 176 s each on 8 vCPUs (Intel Xeon).", "rev-vdW-DF2 single point of a molecule in the DFT code, with a search for lower electronic states (5 atoms): 132 s on 8 vCPUs (Intel Xeon).", "RPBE single point of a molecule in the DFT code, with a search for lower electronic states (5 atoms): 68 s on 8 vCPUs (Intel Xeon).", "rev-vdW-DF2 single point, with a search for lower electronic states, 2 runs (69 atoms): 400 to 708 s each on 16 vCPUs (AMD EPYC 9755, Intel Xeon 6975P-C).", "RPBE single point, with a search for lower electronic states, 2 runs (69 atoms): 534 to 666 s each on 16 vCPUs (AMD EPYC 9755, Intel Xeon Platinum 8488C).", "rev-vdW-DF2 single points on 3 structures in the DFT code, with a search for lower electronic states (69 atoms): 1,310 s on 16 vCPUs (Intel Xeon).", "RPBE single points on 3 structures in the DFT code, with a search for lower electronic states (69 atoms): 2,937 s on 16 vCPUs (Intel Xeon).", "r²SCAN+rVV10 force constants by finite differences in the DFT code, 4 runs (64 to 69 atoms): 1,369 to 16,071 s each on 16 vCPUs (AMD EPYC, AMD EPYC 9755, Intel Xeon).", "r²SCAN+rVV10 force constants by finite differences in the DFT code (5 atoms): 736 s on 8 vCPUs (Intel Xeon).", "search for paths from an adatom's other sides with the learned potential PET-MAD and D3(BJ) (69 atoms): 3,152 s on 16 vCPUs (AMD EPYC).", "relaxations with a learned potential, and not DFT (69 atoms): 1 s on one shared H100.", "r²SCAN+rVV10 rough relaxation of a proposed saddle across its mode in the DFT code, with the learned potential PET-MAD choosing the steps (69 atoms): 1,385 s on 16 vCPUs (AMD EPYC 9755).", "a run of the DFT code that needed more memory (69 atoms): 918 s on 16 vCPUs (AMD EPYC 9755).", "r²SCAN+rVV10 rough relaxation of a proposed saddle across its mode in the DFT code, with the learned potential PET-MAD choosing the steps (69 atoms): 632 s on 32 vCPUs (AMD EPYC 9755)."]}